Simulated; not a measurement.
{"compound": "C10H24B2N4", "formula": "C10H24B2N4", "g_per_mol": 221.9, "smiles": "CN(C)B(C#CB(N(C)C)N(C)C)N(C)C", "crystal": "The start is a measured structure (at 100 K, Holger Braunschweig et al., 2013, doi:10.1021/ja3110126; COD 4119270). As it's used here, it's in P-1 and is made of molecules, with 4 C10H24B2N4 in a primitive cell.", "method": "Plane-wave PAW DFT in VASP 6.6.1, at 520 eV, without spin–orbit coupling. rev-vdW-DF2 relaxed the crystal, with its cell and in its starting symmetry unless a mode at Γ proved clearly unstable, and the free molecule. r²SCAN-D4, r²SCAN+rVV10 and, in all but the dearest crystals, PBE0-D4 are single points on those structures. The compound is taken to stay this crystal and to evaporate whole: melting, other crystal forms, the loss of a ligand and decomposition weren't calculated, so a value doesn't show that it can be sublimed. Each molecule is in a cube that keeps it over 9 Å from its images, with a dipole correction. The crystal's k-mesh is 2×2×1 for its energies, in a primitive cell of 8.3×11.5×14.5 Å, and repeats over at least 10.5 Å for its relaxation. PBE0's exact exchange is cut off at 7 Å in both phases. No larger or smaller molecule was tried in the vapour. Its vibrations weren't calculated, so it has no vapour pressure, and the crystal's stability is untested.", "known_errors": ["In a check against measurements, rev-vdW-DF2 met our marks for enthalpies and temperatures, but missed our mark for changes between like compounds. They're mostly halides, carbonyls, cyclopentadienyls and β-diketonates, with no amide or alkoxide. Some vibrations, single points and gases' shapes were redone after its first scores.", "On 69 measured crystals the enthalpy's mean error was 13% in rev-vdW-DF2, 13% in r²SCAN-D4, 19% in r²SCAN+rVV10 and 11% in PBE0-D4, with biases of +8%, +3%, +17% and +3%. Part of that is the measurements', as two of one compound differ by 13% on average, in the 39 that have several. In rev-vdW-DF2 the change between 92 like pairs was off by 14 kJ/mol (81% of its mean size), with the right sign in 40 of the 53 changes of 10 kJ/mol or more.", "On 29, the kelvins at which a measured pressure is reached were off by 8%, 12%, 8% and 12%, in that order of methods, and the pressures by a mean 1.0, 1.6, 1.0 and 1.7 powers of ten. For the 16 metal-organics, hypothetical packings included, log10 of the calculated pressure over the measured one averaged +1.2, +1.9, +0.1 and +2.4, and 9 M(acac)3's entropies of sublimation were 12 to 20% too high, which r²SCAN+rVV10's high enthalpies offset.", "Hypothetical packings were off by 24% in 25 enthalpies and 15% in 6 temperatures, in rev-vdW-DF2. The worst temperature, ZrBr4's, was off by -44%.", "A second DFT program, our DFT code, repeated 44 early crystals' static energies on the same structures. It differed by a mean 1.5% in r²SCAN+rVV10, but was always lower in rev-vdW-DF2: by 4 to 7% for compounds with carbon, and by up to 18% for halides.", "In small crystals, 680 eV (six tested) or finer grids (five) moved the static energies by 0.6% at most. Another 3 Å on the least vacuum and the mesh's least repeat (eleven) moved them by up to 0.3%, or 2% in SbI3. A larger cell for the vibrations moved six crystals' entropies by up to 1.6%, and their lowest optical modes by up to 7%, but in 39 whose first cell had forces of over 0.04 eV/Å it moved the entropy by up to 6%, and in 17 of those a low mode by 10 to 58%. ", "For a random 30 early molecules of over 35 atoms, a longer search of the gas's shapes, from another seed, gained at most 0.6 kJ/mol (0.3% of the static energy). "], "spin": {"net_unpaired_electrons": "0", "about": "No other spin of the crystal's own molecule was calculated."}, "sublimation": [{"change": "C10H24B2N4, crystal → C10H24B2N4, gas", "static_energy_kJ_per_mol": {"rev-vdW-DF2": 126.0, "r²SCAN-D4": 114.4, "r²SCAN+rVV10": 131.2, "PBE0-D4": 102.5, "range": "28.7 kJ/mol, 24% of their mean size"}, "enthalpy_at_298_K_kJ_per_mol_guessed_as_2RT_less": {"rev-vdW-DF2": 121.0, "r²SCAN-D4": 109.5, "r²SCAN+rVV10": 126.3, "PBE0-D4": 97.6, "range": "28.7 kJ/mol, 25% of their mean size"}}], "parts_of_the_first_static_energy_kJ_per_mol": {"parting_the_rigid_molecules_in_rev-vdW-DF2": 129.4, "their_relaxing_in_the_gas_in_rev-vdW-DF2": -3.5, "the_D4_term_of_r²SCAN-D4": 69.3, "the_D4_term_of_PBE0-D4": 116.1}, "in_rev-vdW-DF2": {"mean_bonds_Å": {"measured": {"B–C": 1.558, "B–N": 1.421}, "relaxed_crystal": {"B–C": 1.543, "B–N": 1.434}, "gas": {"B–C": 1.54, "B–N": 1.433}}, "crystal": {"density_g_per_cm3": 1.123, "short_contacts_between_molecules_Å": {"B···H": 2.8, "C···H": 2.67, "H···H": 2.22}, "space_group": "P-1", "hall_symbol": "-P 1", "cell_Å_and_degrees": [8.341, 11.489, 14.452, 86.706, 85.053, 72.15], "fractional_sites": "N 0.2300 0.9322 0.8620; N 0.9704 0.8641 0.8969; N 0.8128 0.4265 0.8742; N 0.5568 0.3580 0.8569; N 0.5209 0.2927 0.6147; N 0.2589 0.2306 0.5992; N 0.1183 0.7883 0.6346; N 0.8559 0.7198 0.6535; C 0.9375 0.0916 0.8684; C 0.8480 0.1986 0.8637; C 0.3527 0.8259 0.9010; C 0.3084 0.0193 0.8168; C 0.8029 0.8891 0.9440; C 0.0495 0.7343 0.8825; C 0.9924 0.4071 0.8521; C 0.7289 0.5457 0.9126; C 0.4411 0.4767 0.8316; C 0.4741 0.2630 0.8677; C 0.2324 0.4554 0.6171; C 0.1447 0.5623 0.6246; C 0.6084 0.3850 0.6006; C 0.6346 0.1734 0.6394; C 0.3396 0.1143 0.5558; C 0.0771 0.2551 0.6162; C 0.2995 0.7595 0.6407; C 0.0373 0.9184 0.6194; C 0.7416 0.8231 0.7025; C 0.7727 0.6315 0.6316; B 0.0504 0.9574 0.8764; B 0.7343 0.3330 0.8644; B 0.3421 0.3208 0.6098; B 0.0351 0.6959 0.6379; H 0.2914 0.7758 0.9519; H 0.4435 0.8563 0.9376; H 0.4272 0.7623 0.8471; H 0.2120 0.1024 0.7939; H 0.3880 0.0450 0.8646; H 0.3918 0.9799 0.7552; H 0.7444 0.9881 0.9511; H 0.7212 0.8526 0.9050; H 0.8099 0.8453 0.0144; H 0.1623 0.7192 0.8341; H 0.0848 0.6818 0.9484; H 0.9605 0.6965 0.8511; H 0.0536 0.3139 0.8279; H 0.0542 0.4200 0.9140; H 0.0146 0.4725 0.7968; H 0.7173 0.6215 0.8600; H 0.8038 0.5622 0.9673; H 0.6024 0.5513 0.9443; H 0.3580 0.5217 0.8916; H 0.3591 0.4651 0.7790; H 0.5109 0.5383 0.8010; H 0.5681 0.1731 0.8776; H 0.4066 0.2615 0.8053; H 0.3799 0.2787 0.9282; H 0.5184 0.4750 0.5856; H 0.7050 0.3629 0.5414; H 0.6733 0.3903 0.6632; H 0.5639 0.1114 0.6679; H 0.7161 0.1828 0.6932; H 0.7193 0.1299 0.5792; H 0.4661 0.1100 0.5249; H 0.2635 0.1043 0.4993; H 0.3505 0.0347 0.6047; H 0.0196 0.3462 0.6449; H 0.0467 0.1868 0.6662; H 0.0183 0.2514 0.5509; H 0.3560 0.6610 0.6549; H 0.3267 0.8104 0.6971; H 0.3616 0.7849 0.5750; H 0.1102 0.9545 0.5636; H 0.0298 0.9715 0.6822; H 0.9093 0.9356 0.5974; H 0.8105 0.8756 0.7351; H 0.6659 0.7894 0.7584; H 0.6501 0.8856 0.6568; H 0.8597 0.5579 0.5902; H 0.6629 0.6760 0.5905; H 0.7259 0.5904 0.6957"}, "gas": {"C10H24B2N4": {"search": "The learned potential OrbMol-v2 relaxed 48 shaken starts, with any groups turned, and no other isomer tried. DFT relaxed the shape that it has in the crystal's start, and the potential's lowest. The second ended lower, by 1.0 kJ/mol.", "dipole_D": 0.0, "structure_Å": "N -2.026 2.250 -0.682; N -2.125 1.475 1.714; N 1.952 -2.323 0.650; N 2.199 -1.401 -1.682; C -0.449 0.403 0.112; C 0.449 -0.403 -0.112; C -3.346 2.848 -0.766; C -1.243 2.457 -1.888; C -1.948 0.406 2.682; C -2.772 2.642 2.288; C 2.573 -3.618 0.434; C 1.602 -2.100 2.043; C 1.589 -0.763 -2.836; C 3.545 -1.872 -1.955; B -1.576 1.414 0.392; B 1.576 -1.414 -0.392; H -3.996 2.475 0.033; H -3.813 2.581 -1.733; H -3.318 3.954 -0.714; H -1.088 3.537 -2.076; H -0.262 1.978 -1.788; H -1.756 2.037 -2.776; H -1.443 -0.447 2.212; H -1.344 0.744 3.547; H -2.924 0.063 3.073; H -2.673 3.509 1.625; H -3.848 2.475 2.495; H -2.291 2.896 3.251; H 2.600 -3.864 -0.634; H 1.984 -4.402 0.946; H 3.604 -3.670 0.837; H 2.503 -2.129 2.685; H 0.908 -2.881 2.411; H 1.123 -1.120 2.159; H 1.510 -1.471 -3.682; H 2.192 0.100 -3.182; H 0.582 -0.410 -2.583; H 4.069 -2.119 -1.024; H 4.121 -1.076 -2.464; H 3.562 -2.759 -2.618"}}}, "run_times": ["r²SCAN single point on a molecule, to choose its spin, in VASP (40 atoms): 37 s on 16 vCPUs (Intel Xeon).", "rev-vdW-DF2 relaxation of a crystal and its cell in VASP (160 atoms): 571 s on 16 vCPUs (Intel Xeon).", "single points on a crystal, up to r²SCAN+rVV10, in VASP (160 atoms): 650 s on 16 vCPUs (AMD EPYC).", "single points on a crystal, up to PBE0, in VASP (160 atoms): 3,336 s on 16 vCPUs (AMD EPYC).", "rev-vdW-DF2 single point on a molecule in its crystal's shape, in VASP, 2 runs (40 atoms): 116 to 144 s each on 16 vCPUs (AMD EPYC, Intel Xeon).", "a search of a molecule's shapes, with the learned potential OrbMol-v2 (40 atoms): 128 s on 8 vCPUs (AMD EPYC).", "rev-vdW-DF2 relaxation of a molecule in VASP, 2 runs (40 atoms): 387 to 842 s each on 16 vCPUs (Intel Xeon).", "single points on a molecule, up to r²SCAN+rVV10, in VASP (40 atoms): 315 s on 16 vCPUs (AMD EPYC).", "single points on a molecule, up to PBE0, in VASP (40 atoms): 199 s on 16 vCPUs (AMD EPYC)."]}